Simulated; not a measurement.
{"formula": "CuSiP2", "space_group": "I-42d", "property": "Bader charges", "method": {"name": "r²SCAN, with Bader's analysis of the density", "program": "our DFT code", "known_error": "In our tests on over 100 crystals, our DFT code's and VASP's mean charges of an element differed by 0.01 e in the median, and by about 0.3 e at most, in perchlorates, where our DFT code's match a calculation with all the electrons."}, "notes": ["A Bader charge is not an oxidation state: in a salt it's usually smaller, and in an alloy it also counts how the atoms share the space.", "Our own script averages the atoms' charges, and gives any maximum of the density on a bond between two like atoms of a non-metal or metalloid to those atoms.", "Electrons between the atoms, as in an electride, count as an atom's unless the density has a maximum there."], "structure": {"cell": {"a": 5.259, "c": 10.255}, "sites": [["Cu", "4a", 0, 0, 0], ["Si", "4b", 0, 0, 0.5], ["P", "8d", 0.2485, 0.25, 0.125]], "relaxed_in": "r²SCAN", "starting_structure": "a calculated one from the Alexandria database"}, "values": {"mean_charges_e": {"Cu": 0.31, "Si": 2.0, "P": -1.15}, "mean_basin_volumes_Å3": {"Cu": 13.8, "Si": 9.3, "P": 23.9}}, "ground_state": {"method": "r²SCAN", "program": "our DFT code", "energy_above_hull_meV_per_atom": 68, "magnetic_order": "none"}, "run_times": {"this_property": ["Our DFT code, r²SCAN single point with Bader charges (8 atoms, 600 k-points): 22 s on 4 vCPUs (AMD EPYC)."]}}